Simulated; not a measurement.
{"formula": "La4SnBi2Se", "space_group": "P2/m", "property": "Mössbauer parameters", "of": {"nucleus": "119Sn"}, "method": {"name": "r²SCAN+rVV10", "program": "dft", "known_error": "In our tests its isomer shifts missed 27 measured ones by 0.12 mm/s on average, and its splittings were typically a quarter off, and too large for tin(II)."}, "notes": ["The parameters are for atoms at rest. Velocities are for the γ ray of 23.87 keV. The splitting has the sign of eQVzz, for the excited level's tabulated quadrupole moment Q of −132 mb (Stone, IAEA, INDC(NDS)-0833, 2021).", "The isomer shift is against CaSnO₃ or SnO₂, from the density at the nucleus by a straight line that is fitted to the measured shifts of 27 sites. How well it ranks similar crystals hasn't been tested.", "Spin–orbit coupling is left out, which can move the gradients at and beside Sn and Bi. In our tests it moved some heavy elements' by next to nothing, and Bi's in Bi₂Se₃ by over half."], "values": {"sites": {"Sn": {"isomer_shift_mm_per_s": 2.02, "quadrupole_splitting_mm_per_s": 0.16, "Vzz_1e21_V_per_m2": -1.95, "asymmetry": 0.18, "Vzz_axis": "towards a neighbouring La"}}}, "structure": {"cell": {"a": 7.929, "b": 4.59, "c": 7.963, "beta": 109.42}, "sites": [["La", "2m", 0.2528, 0, 0.759], ["La", "2n", 0.2497, 0.5, 0.2417], ["Sn", "1a", 0, 0, 0], ["Bi", "1f", 0, 0.5, 0.5], ["Bi", "1g", 0.5, 0, 0.5], ["Se", "1e", 0.5, 0.5, 0]], "relaxed_in": "r²SCAN+rVV10", "starting_structure": "a calculated one from the Alexandria database"}, "ground_state": {"method": "r²SCAN+rVV10", "program": "dft", "energy_above_hull_meV_per_atom": 27, "magnetic_order": "none"}, "notes_on_the_results": {"notes": ["At Sn, a coarser mesh of k-points changes the quadrupole splitting by 0.01 mm/s.", "By Löwdin's projections, Sn's valence shell holds 1.41 s and 3.21 p electrons, of which the p orbital along the axis of Vzz holds 1.09 electrons, and the two across it 1.06 each on average. These counts move charge from anions to cations, so they compare only between sites with like neighbours, and to about 0.03 electron. In our tests an imbalance of under 0.2 electron followed the gradient poorly. In a few test crystals an s electron was worth about +3.6 mm/s of shift, and a p electron −0.4."]}, "run_times": {"this_property": ["r²SCAN+rVV10 single point with electric field gradients, 2 runs (8 atoms): 29 s (686 k-points) and 48 s (1,458 k-points) on 16 vCPUs (AMD EPYC).", "r²SCAN+rVV10 single point (8 atoms, 336 k-points): 24 s on 16 vCPUs (AMD EPYC).", "Together these used 27 vCPU-minutes."]}}